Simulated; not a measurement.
{"formula": "Rb2K2OI2", "space_group": "I4/mmm", "property": "relaxed structure and formation energy", "method": {"name": "r²SCAN+rVV10", "program": "dft", "known_error": "On compounds with a large volume per atom in our tests, it missed measured formation enthalpies by 0.06 eV per atom and volumes by 1.7% on average. Its competing phases and elements may have used any of our builds. Put on one zero, their energies agreed within 0.13 meV per atom in nine of ten, but about one magnetic run in fifty ended in another state."}, "notes": ["A learned potential took the relaxation's first steps, and DFT finished it. No distortion of lower symmetry was looked for, except any that an order of spins or orbitals brings, so the crystal may be unstable against one.", "The values with spin–orbit coupling rest on a further run, with no atom moved. All the others leave it out.", "The hull is built from a list of measured and predicted phases of these elements, in the same method. Most of those were relaxed by a learned potential and then loosely by DFT, which in a few left the potential's cell as it was.", "The formation energy is relative to bcc Rb, bcc K, O₂ molecules and solid I₂.", "Our list of phases has no other structure of this formula, so none was compared.", "The gap in r²SCAN+rVV10 is typically 20 to 30% too narrow, by our tests."], "values": {"formation_energy_eV_per_atom": -1.528, "energy_above_hull_meV_per_atom": 0, "cohesive_energy_eV_per_atom": 2.85, "band_gap_eV": 1.63, "gap_is_direct": true, "least_direct_gap_eV": 1.63, "density_g_per_cm3": 3.43, "volume_Å3_per_atom": 35.86, "magnetic_order": "none", "formation_energy_with_spin_orbit_eV_per_atom": -1.52, "band_gap_with_spin_orbit_eV": 1.62, "least_direct_gap_with_spin_orbit_eV": 1.62, "dimensions_of_bonding": 3, "is_polar": false, "nearest_neighbours_Å": {"K–O": 2.64, "Rb–O": 2.68, "K–I": 3.67}, "neighbours": {"Rb": "1 O at 2.68 Å and 5 I (4 at 3.74 and 1 at 3.75 Å) [RbOI₅ octahedron]", "K": "2 O at 2.64 Å (180° apart) and 4 I at 3.67 Å [KO₂I₄ octahedron]", "O": "4 K at 2.64 Å and 2 Rb at 2.68 Å", "I": "4 K at 3.67 Å and 5 Rb (4 at 3.74 and 1 at 3.75 Å)"}, "shortest_distances_of_other_pairs_Å": {"K–K": 3.74, "Rb–K": 3.77}, "lowest_mixture_of_other_formulas": [{"formula": "Rb2K5O2I3", "space_group": "I4/mmm", "share_of_atoms": 0.686, "formation_energy_eV_per_atom": -1.492, "structure_is_by_analogy": true}, {"formula": "Rb6OI4", "space_group": "R-3c", "share_of_atoms": 0.314, "formation_energy_eV_per_atom": -1.578, "structure_is_by_analogy": true}], "energy_above_that_mixture_meV_per_atom": -10}, "structure": {"cell": {"a": 5.289, "c": 17.948}, "sites": [["Rb", "4e", 0, 0, 0.1495], ["K", "4c", 0, 0.5, 0], ["O", "2a", 0, 0, 0], ["I", "4e", 0, 0, 0.3583]], "relaxed_in": "r²SCAN+rVV10", "before_relaxation": {"source": "a calculated one, made by putting other elements into a structure from the Materials Project or the Crystallography Open Database and relaxing it with the learned potential PET-OMat", "space_group": "I4/mmm", "cell": {"a": 5.423, "c": 18.327}, "sites": [["Rb", "4e", 0, 0, 0.1484], ["K", "4c", 0, 0.5, 0], ["O", "2a", 0, 0, 0], ["I", "4e", 0, 0, 0.3582]]}}, "notes_on_the_results": {"notes": ["The relaxed crystal is itself among the listed phases, one from OQMD.", "No moments survive from a start with parallel spins.", "The band gap is direct, at Γ."]}, "run_times": {"relaxation_and_ground_state": ["The learned potential PET-MAD, first guess at the structure, which DFT may not use (7 atoms): 10 s on 4 vCPUs (Intel Xeon).", "r²SCAN+rVV10 single point, 2 runs (7 atoms): 7 s (32 k-points) and 9 s (36 k-points, spin-polarised) on 4 vCPUs (Intel Xeon).", "r²SCAN+rVV10 relaxation, 2 runs (7 atoms): 7 s (147 k-points, 2 steps) and 11 s (36 k-points, 6 steps) on 4 vCPUs (Intel Xeon).", "r²SCAN+rVV10 single point with band energies, 2 runs (7 atoms, 36 k-points): 6 s (bands at 4 k-points) and 12 s (bands at 49 k-points) on 4 vCPUs.", "r²SCAN+rVV10+SOC single point with band energies (7 atoms, 32 k-points, bands at 8 k-points): 9 s on 4 vCPUs (Intel Xeon 6975P-C).", "Together these used 4.7 vCPU-minutes."]}}